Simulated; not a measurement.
{"formula": "LiCuO", "space_group": "I4/mmm", "property": "Seebeck coefficient against doping and temperature", "of": {"carriers": "electrons"}, "method": {"name": "Boltzmann equation at a constant relaxation time, on r²SCAN's bands with spin–orbit coupling", "program": "The DFT code and BoltzTraP2 26.3.1", "known_error": "In our only tests with gaps over 1 eV in r²SCAN, on three oxides and TiCoSb, whose gaps reach 2.2 eV, it fell short of all 14 measured coefficients, typically by a third."}, "notes": ["BoltzTraP2 interpolated the bands from 82 k-points that symmetry leaves distinct, and misses further points near the edges by about 1 meV.", "Each mass is that of one parabolic band with as many electrons and the same conductivity or Seebeck coefficient.", "The values without an axis are for grains of all orientations side by side.", "While one sign of carrier conducts, the coefficient depends on how the relaxation time changes with energy, and not on its length. The second set of values has scattering in proportion to the density of states, which in doped crystals missed measurements by more, nearly always falling short, and sometimes had the wrong sign.", "Doping only moves the Fermi level in the static crystal's bands, which is crude at 10²¹ per cm³. Phonon drag and polarons are left out, and whether the crystal can be so doped or so heated isn't calculated.", "The remaining notes are on the crystal's structure and ground state.", "r²SCAN puts Cu's and Ag's filled d levels too high, so such a compound's gap is typically 0.8 to 1.5 eV too narrow, and can close."], "caution": "Some of these results are doubtful; see the notes after them.", "values": {"net_doping_per_cm3": [1e+18, 1e+19, 1e+20, 1e+21], "seebeck_coefficient_microvolt_per_K": {"300 K": [-489, -293, -120, -39], "600 K": [-582, -385, -198, -74], "900 K": [-642, -445, -253, -103]}, "seebeck_coefficient_with_scattering_by_density_of_states_microvolt_per_K": {"300 K": [-437, -244, -83, -1], "600 K": [-526, -329, -144, -12], "900 K": [-576, -378, -186, -30]}, "seebeck_coefficient_by_axis_microvolt_per_K": {"a": {"300 K": [-490, -294, -121, -44], "600 K": [-585, -388, -201, -81], "900 K": [-649, -451, -260, -111]}, "c": {"300 K": [-487, -292, -118, -28], "600 K": [-577, -380, -191, -56], "900 K": [-630, -433, -240, -84]}}, "conductivity_over_relaxation_time_1e18_per_ohm_m_s": {"300 K": [0.045, 0.45, 4.3, 35], "600 K": [0.042, 0.42, 4.1, 33], "900 K": [0.039, 0.39, 3.8, 31]}, "conductivity_over_relaxation_time_by_axis_1e18_per_ohm_m_s": {"a": {"300 K": [0.043, 0.43, 4.2, 36], "600 K": [0.041, 0.41, 4.0, 35], "900 K": [0.038, 0.38, 3.8, 33]}, "c": {"300 K": [0.049, 0.49, 4.7, 32], "600 K": [0.045, 0.45, 4.3, 30], "900 K": [0.04, 0.4, 3.8, 27]}}, "undoped_seebeck_coefficient_microvolt_per_K": {"900 K": -735}, "undoped_seebeck_coefficient_with_scattering_by_density_of_states_microvolt_per_K": {"900 K": -849}, "undoped_seebeck_coefficient_by_axis_microvolt_per_K": {"a": {"900 K": -784}, "c": {"900 K": -646}}, "undoped_conductivity_over_relaxation_time_1e18_per_ohm_m_s": {"900 K": 0.0012}, "undoped_conductivity_over_relaxation_time_by_axis_1e18_per_ohm_m_s": {"a": {"900 K": 0.0011}, "c": {"900 K": 0.0013}}, "undoped_carriers_of_each_sign_per_cm3": {"900 K": 2.7e+16}, "fermi_level_above_the_conduction_band_bottom_eV": {"300 K": [-0.08, -0.02, 0.07, 0.31], "600 K": [-0.22, -0.1, 0.04, 0.3], "900 K": [-0.39, -0.21, -0.01, 0.27]}, "conductivity_mass_in_electron_masses": {"300 K": [0.63, 0.63, 0.65, 0.81], "600 K": [0.67, 0.67, 0.69, 0.85], "900 K": [0.73, 0.73, 0.75, 0.92]}, "seebeck_mass_in_electron_masses": {"300 K": [0.96, 0.97, 0.97, 1.3], "600 K": [1.0, 1.0, 1.0, 1.3], "900 K": [1.1, 1.1, 1.1, 1.2]}, "highest_power_factor_over_relaxation_time_1e10_W_per_m_K2_s": {"300 K": 6.3, "600 K": 18, "900 K": 34}, "doping_at_that_power_factor_per_cm3": {"300 K": 8e+19, "600 K": 7e+20, "900 K": 6e+20}, "seebeck_coefficient_at_that_power_factor_microvolt_per_K": {"300 K": -132, "600 K": -84, "900 K": -129}, "with_a_coefficient_of_at_least_100_microvolt_per_K": {"highest_power_factor_over_relaxation_time_1e10_W_per_m_K2_s": {"600 K": 18}, "doping_at_that_power_factor_per_cm3": {"600 K": 5e+20}, "seebeck_coefficient_at_that_power_factor_microvolt_per_K": {"600 K": -101}}, "gap_of_these_bands_eV": 1.48}, "structure": {"cell": {"a": 8.394, "c": 3.824}, "sites": [["Li", "8i", 0.3518, 0, 0], ["Cu", "8h", 0.3412, 0.3412, 0], ["O", "8j", 0.1904, 0.5, 0]], "relaxed_in": "r²SCAN", "starting_structure": "a measured one from the Crystallography Open Database"}, "ground_state": {"method": "r²SCAN", "program": "dft", "energy_above_hull_meV_per_atom": 0, "magnetic_order": "none"}, "notes_on_the_results": {"notes": ["The bands have a gap of 1.48 eV, against a gap of 1.49 eV without spin–orbit coupling.", "Within 0.3 eV of their bottom, the conduction bands have minima at a point near k = (0, 0, 0.57) (2 valleys) and at Γ (one valley, 0.27 eV higher). Here k is in the reciprocal axes of the conventional cell. Valleys with a barrier of under 15 meV between them count as one.", "The undoped values hang on the gap, and the coefficient above all on the assumption that electrons and holes have the same relaxation time. At 900 K they hold only for a perfect crystal, since a real one's defects can outnumber so few carriers. At 900 K the coefficient can be tens of μV/K off, since the sums count no state over 18 kT from the Fermi level. At 300 and 600 K the gap is too wide for the sums to give them.", "The highest power factor is sought among the dopings of 10¹⁷ to 10²¹ per cm³ that give the coefficient the carriers' own sign, and leave the Fermi level within 0.5 eV of the gap. At 600 K its coefficient is under 100 μV/K in size, so the carriers' own conduction of heat would leave a poor thermoelectric."]}, "run_times": {"this_property": ["r²SCAN+SOC single point with band energies, 3 runs (12 atoms, 81 k-points): from 7 s (bands at 14 k-points) to 11 s (bands at 66 k-points) on 16 vCPUs (AMD EPYC), summing to 27 s.", "BoltzTraP2, band interpolation and Boltzmann transport (12 atoms, 7 bands, 82 irreducible k-points): 6 s on 4 vCPUs (AMD EPYC).", "BoltzTraP2, band interpolation and search for valleys (12 atoms, 7 bands, 82 irreducible k-points): 4 s on 4 vCPUs (AMD EPYC).", "Together these used 7.9 vCPU-minutes."]}}